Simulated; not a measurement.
{"title": "On bare amorphous Al₂O₃, COCl₂ hands one Cl to one Al atom, while the rest of it bonds to an O atom", "sort": "barrier of a ligand's transfer to an oxide", "process": "A model of a step in thermal atomic layer etching. Materials and reagents are varied systematically, so this pair needn't be a known or workable etch.", "equation": "O* + COCl₂ → O–COCl* + Cl*", "notation": "A star marks what is bound to the surface. Each gas is the one written molecule, though some would condense or form dimers, as those of Al and Ga do strongly.", "surface": "bare amorphous Al₂O₃. The reacting atom is one of the top Al atoms, chosen for its low coordination. It starts with 3 O as neighbours. Only paths that hand the ligand to that atom were searched.", "series": [{"series": "On oxides, COCl₂ hands one Cl to a metal atom, while the rest of it bonds to an O atom", "what_changes": "the surface", "here": "bare amorphous Al₂O₃"}, {"series": "On bare amorphous Al₂O₃, a reagent hands one Cl to one Al atom, while the rest of it bonds to an O atom", "what_changes": "the reagent", "here": "COCl₂"}], "method": {"slab": "The slab was cut from a glass that the learned potential PET-MAD-S 1.6 quenched from the melt, and that r²SCAN+rVV10 relaxed to zero stress. Its lower part is held, and carries three split water molecules. That potential placed the water, and annealed the slab, and r²SCAN+rVV10 then chose among several forms. For this record DFT relaxed all but the 52 held atoms of the slab's 99 (Al₃₆H₆O₅₇), in a periodic cell of 10.36 by 10.70 Å at 90° (1.11 nm²) that is 27.5 Å high.", "dft": "Plane-wave PAW DFT, with a cutoff of 540 eV (around which the plane waves fade out), the Γ point alone, Gaussian smearing of 0.02 eV and a dipole correction. Each gas is one molecule in a box, at the same cutoff. Structures were converged on r²SCAN+rVV10's own forces, to 0.03 eV/Å unless a doubt says otherwise, by our optimiser, in which a learned potential only chooses the next point. Each energy is then a single point with a search for lower electronic states, magnetic ones included. The values in HSE06-D3(BJ), rev-vdW-DF2, RPBE and ωB97M-V are such single points on r²SCAN+rVV10's structures, and not those methods' own minima or saddles. RPBE has no dispersion term, so can put a state that dispersion binds, as it does a large adsorbed molecule, far too high.", "search": "Paths were searched with the potential PET-MAD (PET-MAD-S 1.6, learned from r²SCAN without spin), with D3(BJ) added. From 16 choices of reacting atoms it relaxed 221 poses with the bonds half made, tried to climb from 33 of them to saddles, and drove the bonds from 20 other starts, and found 19 paths, repeats included. The choices were of these sorts: C goes to a bridging O of the same Al atom; C goes to a bridging O that isn't bonded to that Al atom. 3 of the lowest paths were then tried in the DFT run that gave the path that was first chosen. Each saddle has a negative curvature in DFT, and was followed down on both sides. A lower path, or another reaction altogether, may exist. The chosen path began with the reagent's centre already on the anion, so DFT also sought the way there, by drawing that bond apart.", "zero_point_terms": "They are harmonic, from the vibrations of 9 atoms at and around the reacting bonds, with all the others held.", "warnings": "The optimiser's points go through the program's interface for dynamics, which can warn of a trajectory's energy whenever the search jumps to an unrelated structure. A real change of electronic state at a given structure shows against its single point, and is then listed as a doubt."}, "known_errors": ["This sort of step hasn't been checked against measurements on surfaces.", "A search with twice the effort and another seed led DFT to a highest saddle or a product over 0.1 eV lower in 8 of 28 repeated cases (by up to 1.19 eV), and to another sort of outcome in 3. On bare oxides alone, it found a lower one in 4 of 7. A finer k-mesh changed 14 cases' energies by 0.003 eV on average (0.4% of their mean size), and by at most 0.01.", "Molecules and crystals passed our check of the changes between like cases, against measured or tabulated enthalpies, which include the vibrations that these energies lack. r²SCAN+rVV10's mean errors, with their shares of the enthalpies' mean size, were 0.17 eV (5%) for 19 sublimations of halides, 0.10 eV (9%) for 13 gaseous dimers and adducts, 0.31 eV (33%) for 9 gas reactions that each exchange two to four F for Cl (half of it from InF₃ alone) and 0.33 eV (35%) for 4 reactions that form gaseous acetylacetonates. In the first two groups its values mostly lie above the enthalpies. On r²SCAN+rVV10's structures the four shares were 4, 8, 50 and 52% in HSE06-D3(BJ); 11, 10, 39 and 46% in rev-vdW-DF2; 43, 42, 41 and 53% in RPBE; 4, 5, 35 and 24% in ωB97M-V.", "Energies are electronic ones, extrapolated to no smearing, with no zero-point, thermal or entropy terms and no spin–orbit coupling. They hold for this slab and coverage, and the slab's size wasn't varied for this case.", "Products in which the halogen has also taken the site of one of the surface's O weren't sought, so the series leave out the few that turned up. "], "doubts": ["This is one patch of 1.1 nm² of one glass, whose sites differ from each other and from other patches'.", "Some of these results are doubtful; see the notes after them."], "reacting_bonds": {"site_and_mechanism": "C goes to a bridging O of the same Al atom", "bonds_to_form": ["Cl103–Al88", "C100–O71"], "bonds_to_break": ["C100–Cl103"], "bonds_free_to_break_or_stay": ["O71–Al88"]}, "outcome": "Two saddles were found on the path. ", "values": [{"quantity": "barrier, for a later part of the step"}, {"quantity": "saddle's energy from the gas, for a later part of the step"}, {"quantity": "reverse barrier, for a part of the step"}, {"quantity": "adsorption energy", "definition": "The energy of the path's start less that of the reactants apart. It's negative where the gas binds. That state is a chemically bound adduct, with C100–O71 formed. Only places near the reacting sites were searched.", "eV": {"r²SCAN+rVV10": -1.56, "HSE06-D3(BJ)": -1.65, "rev-vdW-DF2": -1.3, "RPBE": -0.49, "ωB97M-V": -1.55}, "agreement": "The slab's 4 methods with dispersion agree on the sign, and span 0.35 eV, or 22% of r²SCAN+rVV10's value. RPBE, without dispersion, has the same sign as r²SCAN+rVV10.", "zero_point_term_to_add_eV": {"r²SCAN+rVV10": 0.05}}, {"quantity": "reaction energy, with a halogen in the site of an O", "definition": "The energy of the path's end less that of the reactants apart. It's negative where the step releases energy. The product is the minimum in which this path ends, and may not be the lowest.", "eV": {"r²SCAN+rVV10": -2.34, "HSE06-D3(BJ)": -2.42, "rev-vdW-DF2": -2.03, "RPBE": -1.61, "ωB97M-V": -2.33}, "agreement": "The slab's 4 methods with dispersion agree on the sign, and span 0.39 eV, or 17% of r²SCAN+rVV10's value. RPBE, without dispersion, has the same sign as r²SCAN+rVV10.", "zero_point_term_to_add_eV": {"r²SCAN+rVV10": 0.05}}, {"quantity": "reaction energy to the lowest product found", "definition": "The same equation's energy, to a product that DFT relaxed from a given start, which was adapted from a like gas's structure on this face. No path to that product is given. This case's series take this value. Its route or site: C goes to a bridging O of the same Al atom. In it O71 is bonded to C100, Al88 and Al89; Al88 is bonded to O82, O61, O71, O50 and O56; C100 is bonded to O101, O71, Cl103 and Al89; Cl102 is bonded to Al75. In that product the ligand is mainly on another metal atom than the reacting one.", "eV": {"r²SCAN+rVV10": -3.17, "HSE06-D3(BJ)": -3.2, "rev-vdW-DF2": -2.88, "RPBE": -2.21, "ωB97M-V": -3.27}, "agreement": "The slab's 4 methods with dispersion agree on the sign, and span 0.39 eV, or 12% of r²SCAN+rVV10's value. RPBE, without dispersion, has the same sign as r²SCAN+rVV10."}], "rate_constants": {"about": "log₁₀ of rates in s⁻¹ over one saddle at one site, by harmonic transition-state theory. Each takes its method's energies, and r²SCAN+rVV10's quantum vibrations of the atoms that the zero-point terms cover, with those under 50 cm⁻¹ raised to that. The spread is that of the methods with dispersion. It isn't the whole error, since tunnelling, other paths, anharmonic motion and the other atoms' entropy are left out. None is given where a barrier is too low for the theory, or from a molecule that the method binds by under 3kT. They haven't been checked against measurements, and aren't rates of growth or etching."}, "notes": ["In the potential, 7 of the 19 paths that were found reached the product with no saddle."], "states": {"about": "All of these are r²SCAN+rVV10's, unless a key names another method. An atom's number is its place in the cell, and a bonded neighbour is any atom within about 1.3 times the sum of the covalent radii, which at a saddle can be a mere contact. Energies count from the surface before the step, with any arriving gas far away. An imaginary wavenumber is from DFT's curvature along a direction that the optimiser's model gave, so its size is a lower limit. Stiff vibrations are the harmonic ones above 1300 cm⁻¹, of the atoms around the reacting bonds alone. A slab's gap and edges are those of the whole thin slab at its k-points, surface states and underside included, so they aren't the material's own. Where a molecule has no bound empty level, its LUMO is a state of its box. The dipole is the whole cell's, and is positive where its positive end is on top. A bond is called parted once it's over a fifth longer than at first, so its atoms can still be bonded neighbours.", "in_order": [{"state": "the surface before the step", "is": "a minimum", "lengths_Å": {"O71–Al88": 1.67}, "bonded_neighbours_Å": {"O71": "Al88 1.67, Al89 1.77", "Al88": "O71 1.67, O82 1.67, O61 1.76"}, "bader_charges_e": {"O71": -1.68, "Al88": 2.54}, "gap_eV": {"r²SCAN+rVV10": 4.33, "HSE06-D3(BJ)": 5.39}, "band_edges_from_the_vacuum_eV": {"r²SCAN+rVV10": {"highest_filled": -7.2, "lowest_empty": -2.87}, "HSE06-D3(BJ)": {"highest_filled": -8.03, "lowest_empty": -2.64}}, "dipole_e_Å": -0.65}, {"state": "the arriving gas", "is": "a molecule of COCl₂", "lengths_Å": {"C100–Cl103": 1.74}, "stiff_vibrations_per_cm": [1856], "bonded_neighbours_Å": {"C100": "O101 1.18, Cl102 1.74, Cl103 1.74", "Cl103": "C100 1.74"}, "bader_charges_e": {"C100": 1.42, "Cl103": -0.14}, "homo_lumo_gap_eV": {"r²SCAN+rVV10": 5.43, "HSE06-D3(BJ)": 6.68}}, {"state": "the adsorbed complex", "is": "a minimum off the path, the lowest that was found with the gas whole (but for the path's own adduct), which may lie at another site", "energy_eV": -0.94, "lengths_Å": {"C100–Cl103": 1.7, "O101–Al75": 2.02, "C100–Al75": 3.05}, "other_bonds_since_the_reactants": "Al63–O77 and Al75–O101 formed"}, {"state": "the path's start", "is": "a minimum", "energy_eV": -1.56, "lengths_Å": {"Cl103–Al88": 3.8, "C100–O71": 1.4, "C100–Cl103": 1.89, "O71–Al88": 1.83}, "bonded_neighbours_Å": {"O71": "C100 1.40, Al88 1.83, Al89 1.92", "Al88": "O82 1.67, O61 1.77, O101 1.82, O71 1.83, C100 2.25", "C100": "O101 1.31, O71 1.40, Cl102 1.80, Cl103 1.89, Al88 2.25", "Cl103": "C100 1.89, Al89 2.71"}, "bader_charges_e": {"O71": -1.39, "Al88": 2.58, "C100": 1.51, "Cl103": -0.32, "sum over the atoms from the gas": -0.35}, "gap_eV": {"r²SCAN+rVV10": 4.46, "HSE06-D3(BJ)": 5.53}, "dipole_e_Å": -0.87, "other_bonds_since_the_reactants": "Al88–C100, Al88–O101 and Al89–Cl103 formed"}, {"state": "saddle 1", "is": "a saddle", "energy_eV": -1.41, "lengths_Å": {"Cl103–Al88": 4.08, "C100–O71": 1.33, "C100–Cl103": 2.51, "O71–Al88": 1.85}, "angles_deg": {"C100–Cl103–Al88": 28, "O71–Al88–Cl103": 37, "Cl103–C100–O71": 89, "Al88–O71–C100": 87}, "imaginary_wavenumber_per_cm": 107, "stiff_vibrations_per_cm": [1464], "bonded_neighbours_Å": {"O71": "C100 1.33, Al88 1.85, Al89 2.14", "Al88": "O82 1.66, O61 1.74, O71 1.85, O101 1.89, C100 2.21", "C100": "O101 1.26, O71 1.33, Cl102 1.70, Al88 2.21", "Cl103": "Al89 2.30"}, "bader_charges_e": {"O71": -1.39, "Al88": 2.57, "C100": 1.73, "Cl103": -0.71, "sum over the atoms from the gas": -0.35}, "gap_eV": {"r²SCAN+rVV10": 3.84, "HSE06-D3(BJ)": 4.87}, "dipole_e_Å": -0.77, "other_bonds_since_the_reactants": "Al88–O101 and Al89–Cl103 formed, and O71–Al89 parted"}, {"state": "intermediate 1", "is": "a minimum", "energy_eV": -1.44, "lengths_Å": {"Cl103–Al88": 4.22, "C100–O71": 1.3, "C100–Cl103": 2.9, "O71–Al88": 1.86}, "other_bonds_since_the_reactants": "Al88–C100, Al88–O101 and Al89–Cl103 formed, and O71–Al89 parted"}, {"state": "saddle 2", "is": "a saddle", "energy_eV": -1.18, "lengths_Å": {"Cl103–Al88": 3.28, "C100–O71": 1.26, "C100–Cl103": 3.02, "O71–Al88": 1.93}, "angles_deg": {"C100–Cl103–Al88": 41, "O71–Al88–Cl103": 61, "Cl103–C100–O71": 71, "Al88–O71–C100": 84}, "imaginary_wavenumber_per_cm": 59, "stiff_vibrations_per_cm": [1373, 1547], "bonded_neighbours_Å": {"O71": "C100 1.26, Al88 1.93", "Al88": "O82 1.67, O61 1.78, O101 1.86, O71 1.93, C100 2.19", "C100": "O71 1.26, O101 1.28, Cl102 1.70, Al88 2.19", "Cl103": "Al89 2.18"}, "bader_charges_e": {"O71": -1.3, "Al88": 2.57, "C100": 1.84, "Cl103": -0.82, "sum over the atoms from the gas": -0.4}, "gap_eV": {"r²SCAN+rVV10": 4.28, "HSE06-D3(BJ)": 5.19}, "dipole_e_Å": -0.67, "other_bonds_since_the_reactants": "Al88–O101 and Al89–Cl103 formed, and O71–Al89 parted"}, {"state": "the path's end", "is": "a minimum", "energy_eV": -2.34, "lengths_Å": {"Cl103–Al88": 2.23, "C100–O71": 1.23, "C100–Cl103": 3.52, "O71–Al88": 2.19}, "stiff_vibrations_per_cm": [1335, 1648], "bonded_neighbours_Å": {"O71": "C100 1.23, Al88 2.19", "Al88": "O82 1.69, O61 1.83, O101 1.86, O71 2.19, Cl103 2.23, C100 2.33", "C100": "O71 1.23, O101 1.28, Cl102 1.73, Al88 2.33", "Cl103": "Al88 2.23, Al89 2.36"}, "bader_charges_e": {"O71": -1.26, "Al88": 2.56, "C100": 1.89, "Cl103": -0.83, "sum over the atoms from the gas": -0.46}, "gap_eV": {"r²SCAN+rVV10": 4.46, "HSE06-D3(BJ)": 5.52}, "dipole_e_Å": -0.76, "other_bonds_since_the_reactants": "Al88–C100, Al88–O101 and Al89–Cl103 formed, and O71–Al89 parted"}]}, "structures": {"about": "Positions in Å of the reacting groups and the atoms that hold them, with the vacuum along +z. The minima and saddles are r²SCAN+rVV10's. The slab is periodic in its plane, so two bonded atoms may be printed a cell apart.", "the path's start": "O61 11.09 5.58 14.88; O71 8.77 6.97 15.91; O82 11.62 8.15 15.56; Al88 10.60 6.88 15.96; Al89 7.63 5.66 15.10; C100 8.81 6.97 17.32; O101 10.03 6.68 17.68; Cl102 8.21 8.55 17.95; Cl103 7.49 5.71 17.80", "saddle 1": "O61 11.11 5.58 14.87; O71 8.85 7.19 15.94; O82 11.69 8.16 15.60; Al88 10.67 6.89 15.91; Al89 7.58 5.62 15.25; C100 8.96 7.28 17.26; O101 10.06 6.85 17.70; Cl102 8.08 8.48 18.09; Cl103 7.17 5.54 17.51", "saddle 2": "O61 11.03 5.62 14.98; O71 9.50 8.35 16.81; O82 11.57 8.20 15.12; Al88 10.65 7.07 15.94; Al89 7.54 5.54 15.15; C100 10.08 7.97 17.86; O101 10.92 7.01 17.78; Cl102 9.77 8.70 19.36; Cl103 7.83 6.05 17.25", "the path's end": "O61 11.07 5.61 14.88; O71 11.07 7.69 18.24; O82 11.55 8.15 15.44; Al88 10.87 6.83 16.23; Al89 7.61 5.60 15.02; C100 11.74 6.67 18.39; O101 11.86 5.82 17.44; Cl102 12.56 6.32 19.87; Cl103 8.68 6.89 16.68"}, "notes_on_the_results": {"doubts": ["The bond C100–O71 is already made at the path's start, so the reagent is chemically bound there."]}, "run_times": ["search for a molecule's low forms with the learned potential OrbMol-v2 (4 atoms): 11 s on 8 vCPUs (AMD EPYC).", "search for the step's paths with the learned potential PET-MAD and D3(BJ) (103 atoms): 5,030 s on 16 vCPUs (AMD EPYC).", "r²SCAN+rVV10 relaxation, with the learned potential PET-MAD choosing the steps, 11 runs (99 to 103 atoms): 48 to 177 s each on 16 vCPUs (AMD EPYC, AMD EPYC 9755, Intel Xeon).", "r²SCAN+rVV10 single point, with a search for lower electronic states, 19 runs (99 to 103 atoms): 40 to 103 s each on 16 vCPUs (AMD EPYC, AMD EPYC 9755, Intel Xeon, Intel Xeon 6975P-C).", "r²SCAN+rVV10 relaxation of a molecule in the DFT code, with the learned potential PET-MAD choosing the steps (4 atoms): 28 s on 8 vCPUs (Intel Xeon).", "r²SCAN+rVV10 single point of a molecule in the DFT code, with a search for lower electronic states (4 atoms): 31 s on 8 vCPUs (Intel Xeon).", "r²SCAN+rVV10 search for saddles and their ends in the DFT code, with the learned potential PET-MAD choosing the steps, 4 runs (103 atoms): 510 to 2,101 s each on 16 vCPUs (AMD EPYC 9755, Intel Xeon).", "search for the lowest product with the learned potential PET-MAD and D3(BJ) (103 atoms): 389 s on 16 vCPUs (Intel Xeon).", "rev-vdW-DF2 single point, with a search for lower electronic states, 2 runs (99 to 103 atoms): 69 to 89 s each on 16 vCPUs (AMD EPYC, Intel Xeon).", "RPBE single point, with a search for lower electronic states, 2 runs (99 to 103 atoms): 19 to 29 s each on 16 vCPUs (AMD EPYC).", "HSE06-D3(BJ) single point, with a search for lower electronic states (103 atoms): 18 s on one H100.", "ωB97M-V single point, with a search for lower electronic states (103 atoms): 23 s on one H100.", "rev-vdW-DF2 single point of a molecule in the DFT code, with a search for lower electronic states (4 atoms): 19 s on 8 vCPUs (AMD EPYC).", "RPBE single point of a molecule in the DFT code, with a search for lower electronic states (4 atoms): 8 s on 8 vCPUs (AMD EPYC).", "HSE06-D3(BJ) single point of a molecule in the DFT code, with a search for lower electronic states (4 atoms): 23 s on 8 vCPUs (AMD EPYC).", "ωB97M-V single point of a molecule in the DFT code, with a search for lower electronic states (4 atoms): 36 s on 8 vCPUs (AMD EPYC).", "HSE06-D3(BJ) single point, with a search for lower electronic states (99 atoms): 15 s on one H200.", "ωB97M-V single point, with a search for lower electronic states (99 atoms): 17 s on one H200.", "rev-vdW-DF2 single points on 3 structures in the DFT code, with a search for lower electronic states (103 atoms): 355 s on 16 vCPUs (Intel Xeon).", "RPBE single points on 3 structures in the DFT code, with a search for lower electronic states (103 atoms): 81 s on 16 vCPUs (Intel Xeon).", "HSE06-D3(BJ) single points on 3 structures in the DFT code, with a search for lower electronic states (103 atoms): 39 s on one H100.", "ωB97M-V single points on 3 structures in the DFT code, with a search for lower electronic states (103 atoms): 63 s on one H100.", "r²SCAN+rVV10 force constants by finite differences in the DFT code, 8 runs (99 to 103 atoms): 316 to 732 s each on 16 vCPUs (AMD EPYC, AMD EPYC 9755, Intel Xeon).", "r²SCAN+rVV10 force constants by finite differences in the DFT code (4 atoms): 76 s on 8 vCPUs (AMD EPYC).", "rev-vdW-DF2 single points on 5 structures in the DFT code, with a search for lower electronic states (103 atoms): 369 s on 16 vCPUs (AMD EPYC 9755).", "RPBE single points on 5 structures in the DFT code, with a search for lower electronic states (103 atoms): 216 s on 16 vCPUs (AMD EPYC 9755).", "HSE06-D3(BJ) single points on 5 structures in the DFT code, with a search for lower electronic states (103 atoms): 59 s on one H100.", "ωB97M-V single points on 5 structures in the DFT code, with a search for lower electronic states (103 atoms): 103 s on one H100."]}